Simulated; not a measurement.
{"formula": "Mg8In2Ga3", "space_group": "Cmmm", "property": "Bader charges", "method": {"name": "r²SCAN, with Bader's analysis of the density", "program": "our DFT code", "known_error": "In our tests on over 100 crystals, our DFT code's and VASP's mean charges of an element differed by 0.01 e in the median, and by about 0.3 e at most, in perchlorates, where our DFT code's match a calculation with all the electrons."}, "notes": ["Sites are numbered by element in the order of the structure's list, and are given only where an element's atoms differ by 0.05 e or more.", "A Bader charge is not an oxidation state: in a salt it's usually smaller, and in an alloy it also counts how the atoms share the space.", "Our own script averages the atoms' charges, and gives any maximum of the density on a bond between two like atoms of a non-metal or metalloid to those atoms.", "Electrons between the atoms, as in an electride, count as an atom's unless the density has a maximum there."], "structure": {"cell": {"a": 9.389, "b": 13.522, "c": 4.701}, "sites": [["Mg", "4i", 0, 0.1191, 0], ["Mg", "4i", 0, 0.3755, 0], ["Mg", "8q", 0.2458, 0.1212, 0.5], ["In", "4j", 0, 0.2488, 0.5], ["Ga", "2c", 0.5, 0, 0.5], ["Ga", "4g", 0.2487, 0, 0]], "relaxed_in": "r²SCAN", "starting_structure": "a calculated one from the Alexandria database"}, "values": {"mean_charges_e": {"Mg": 1.44, "In": -2.63, "Ga": -2.1}, "charges_of_unlike_sites_e": {"Mg1": 1.42, "Mg2": 1.47, "Mg3": 1.44, "Ga1": -1.27, "Ga2": -2.52}, "mean_basin_volumes_Å3": {"Mg": 8.6, "In": 54.3, "Ga": 40.3}}, "ground_state": {"method": "r²SCAN", "program": "our DFT code", "energy_above_hull_meV_per_atom": 81, "magnetic_order": "none"}, "run_times": {"this_property": ["Our DFT code, r²SCAN single point with Bader charges (13 atoms, 288 k-points): 14 s on 16 vCPUs (AMD EPYC)."]}}